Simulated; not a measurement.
{"formula": "KCuZrS3", "space_group": "Cmcm", "property": "point defect", "of": {"defect": "interstitial H"}, "method": {"name": "HSE06 supercell at one k-point, with the atoms held where r²SCAN left them after a search in PBEsol, and corrected for its size", "program": "VASP 6.6.1, with our DFT code for the band gap and the permittivities, and pydefect 0.10.1 for the correction"}, "notes": ["Charges from +1 to −1 were calculated, in a supercell of 60 atoms whose images lie 9.8 Å apart. There, at one mean-value k-point, away from Γ, VASP relaxed 13 defect structures with PBEsol, and then, with r²SCAN, the best at each charge that the defect held. A relaxation stops, often at its first step in the second functional, once it is predicted to gain under 4 meV more in the first or 8 meV in the second, and that gain is counted. One that runs out of steps may have up to 50 meV left. The size correction (after Kumagai and Oba) uses a static permittivity of 7 to 56 by axis.", "Only its likeliest places were calculated, so a lower one may have been missed. Only the nearest neighbours are listed, so longer bonds may be left out.", "The remaining notes are on the crystal's structure and ground state.", "r²SCAN puts Cu's and Ag's filled d levels too high, so such a compound's gap is typically 0.6 to 1.1 eV too narrow, and can close."], "caution": "Some of these results are doubtful; see the notes after them.", "values": {"host_band_gap_eV": 1.49, "stable_charges": null, "transition_levels": [{"charges": "+1/-1", "above_valence_band_eV": null, "below_conduction_band_eV": null}]}, "structure": {"cell": {"a": 3.753, "b": 14.108, "c": 9.807}, "sites": [["K", "4c", 0, 0.2557, 0.25], ["Cu", "4c", 0, 0.5342, 0.25], ["Zr", "4a", 0, 0, 0], ["S", "4c", 0, 0.9368, 0.25], ["S", "8f", 0, 0.379, 0.5544]], "relaxed_in": "r²SCAN", "starting_structure": "a calculated one from the Materials Project"}, "ground_state": {"method": "r²SCAN", "program": "our DFT code", "energy_above_hull_meV_per_atom": 0, "magnetic_order": "none"}, "notes_on_the_results": {"notes": ["VASP then ran HSE06 on three of the defect's structures and on the perfect cell, with the atoms held. Those are the states that were stable in r²SCAN or might become so, and the hybrid hasn't tested any other charge. The valence-band top is the perfect cell's highest level, moved by r²SCAN's step from its k-point to the true top, and the gap of 1.5 eV is HSE06's by our DFT code.", "As the Fermi level rises through the gap, the defect's charge seems to go from +1 to −1. (+1/−1) isn't settled: at a charge of 0, the study in r²SCAN, with self-interaction taken out, traps its electron, and the hybrid binds it less than that study does, and by under 0.6 eV if at all, on a structure from that study. Whatever that state's energy, the charges +1 and −1 cross 1.25 eV above the valence-band top and 0.24 eV below the conduction-band bottom, so the donor level is at least that deep. The charge of −1 may not be stable at all, since the state at a charge of 0 may lie lower.", "Counting from the valence-band top, the study from r²SCAN's energies, in the same gap, has (+1/0) at 1.17 eV; (0/−1) at 1.26 eV. That study's energy at a charge of 0 isn't plain r²SCAN's, whose self-interaction tends to spread a carrier. The trapped electron's energy is taken from its orbital, as calculated in the same structure without that carrier. Not all of that study's levels are settled.", "At a charge of +1, it has 1 S at 1.37 Å. At a charge of −1, it has 1 Zr at 1.83 Å.", "With self-interaction taken out, the study in r²SCAN traps an electron 0.32 eV from the conduction-band bottom, at a charge of 0. Methods can differ by half an eV or more on such a carrier, even on one structure.", "These further numbers aren't settled. A state at a charge of 0 isn't counted, since a carrier is bound less than in r²SCAN with its self-interaction taken out. If it is counted, then by HSE06's own states, at +1, 0 and −1, the metastable (+1/0) lies 0.15 eV below the conduction-band bottom. The energy of so spread an electron depends on the cell. At its one k-point, the perfect crystal's lowest empty level lies 0.11 eV above the conduction-band bottom, and the electron gains up to 0.10 eV by exchange with itself."], "on_the_method": {"known_error": "This sort of defect wasn't checked systematically, but donors' levels deeper than 0.1 eV were 0.3 eV from measured ones on average, and anion vacancies' 0.5 eV."}}, "run_times": {"this_property": ["Our DFT code, r²SCAN single point (12 atoms, 48 k-points): 14 s on 4 vCPUs (Intel Xeon Platinum 8375C).", "Our DFT code, HSE06 single point with band energies (12 atoms, 81 k-points, bands at 2 k-points): 2.0 min on 16 vCPUs (Intel Xeon).", "Our DFT code, r²SCAN single point with band energies (12 atoms, 80 k-points, bands at 4 k-points): 18 s on 4 vCPUs (Intel Xeon).", "Our DFT code, r²SCAN DFPT Γ-point phonons, permittivity and Born charges with their ground state (12 atoms, 120 k-points, 675-point k-mesh for the density and further k-points of its own for the field's response): 2.8 min on 16 vCPUs (AMD EPYC).", "pydefect, finite-size charge corrections, 21 runs: 2 to 4 s each on 4 vCPUs, summing to 60 s.", "Its runs, timed or not, include those on the perfect crystal, and the semilocal search for the defect's structures."]}}